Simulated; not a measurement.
{"formula": "PSeS3", "space_group": "P2_1/c", "property": "Bader charges", "method": {"name": "r²SCAN+rVV10, with Bader's analysis of the density", "program": "our DFT code", "known_error": "In our tests on over 100 crystals, our DFT code's and VASP's mean charges of an element differed by 0.01 e in the median, and by about 0.3 e at most, in perchlorates, where our DFT code's match a calculation with all the electrons."}, "notes": ["Sites are numbered by element in the order of the structure's list, and are given only where an element's atoms differ by 0.05 e or more.", "A Bader charge is not an oxidation state: in a salt it's usually smaller, and in an alloy it also counts how the atoms share the space.", "Our own script averages the atoms' charges, and gives any maximum of the density on a bond between two like atoms of a non-metal or metalloid to those atoms.", "The remaining notes are on the crystal's structure and ground state.", "The gap in r²SCAN+rVV10 is typically 20 to 30% too narrow, by our tests."], "caution": "The crystal's structure or ground state is in some doubt; see the notes after the results.", "structure": {"cell": {"a": 6.576, "b": 9.328, "c": 9.723, "beta": 119.48}, "sites": [["P", "4e", 0.0891, 0.082, 0.0947], ["Se", "4e", 0.102, 0.6218, 0.1469], ["S", "4e", 0.195, 0.8218, 0.8896], ["S", "4e", 0.208, 0.2412, 0.9982], ["S", "4e", 0.3511, 0.0059, 0.2834]], "relaxed_in": "r²SCAN+rVV10", "starting_structure": "a calculated one from the Open Quantum Materials Database"}, "values": {"mean_charges_e": {"P": 1.3, "Se": 0.33, "S": -0.54}, "charges_of_unlike_sites_e": {"S1": -0.35, "S2": -0.39, "S3": -0.88}, "mean_basin_volumes_Å3": {"P": 11.6, "Se": 27.1, "S": 29.8}}, "ground_state": {"method": "r²SCAN+rVV10", "program": "our DFT code", "energy_above_hull_meV_per_atom": 64, "magnetic_order": "none"}, "notes_on_the_results": {"notes": ["The remaining notes are on the crystal's structure and ground state.", "The crystal's relaxation moved far from the starting structure."]}, "run_times": {"this_property": ["Our DFT code, r²SCAN+rVV10 single point with Bader charges (20 atoms, 84 k-points): 17 s on 16 vCPUs (AMD EPYC)."]}}